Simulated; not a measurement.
{"formula": "Ta3N5", "space_group": "Cmcm", "property": "point defect", "of": {"defect": "Ni on Ta's site", "site": ["Ta", "8f", 0, 0.1334, 0.56]}, "method": {"name": "r²SCAN supercell at one k-point, searched from several starting structures in PBEsol, corrected for its size, and set against HSE06's band edges, with the energies of the states that are stable or nearly so from a larger supercell of 160 atoms", "program": "VASP 6.6.1, with our DFT code for the band edges and the permittivity, and pydefect 0.10.1 for the correction", "known_error": "Twenty-nine levels of Ti to Cu, nearly all in tetrahedral semiconductors, were 0.2 eV from measured ones on average, but both in gaps of over 3.5 eV were 0.8 too high; formation energies were 0.5 eV off for Schottky and Frenkel pairs, nearly all in halides, and a like calculation of neutral oxygen vacancies was 0.8 eV off; those tests had no larger supercell. This method failed a later check on 3d metals on a host atom's site, though it would have passed without the cases in Ge. It missed 8 of 35 measured levels, and we allowed at most a fifth. With each missed one put at a band edge, it was off by 19% of the gap on average, and a guess of mid-gap by 23%. That leaves out 10 more, which it hadn't been run for. Of the 19 in hosts other than Ge it missed 1, and was off by 10%, against that guess's 24%."}, "notes": ["Only the nearest neighbours are listed, so longer bonds may be left out. An element's sites are numbered in the order in which the structure lists them.", "The remaining notes are on the crystal's structure and ground state.", "The gap in r²SCAN is typically 20 to 30% too narrow, by our tests."], "caution": "Some of these results are doubtful; see the notes after them.", "structure": {"cell": {"a": 3.873, "b": 10.26, "c": 10.296}, "sites": [["Ta", "4c", 0, 0.1968, 0.25], ["Ta", "8f", 0, 0.1334, 0.56], ["N", "4c", 0, 0.7631, 0.25], ["N", "8f", 0, 0.047, 0.1188], ["N", "8f", 0, 0.3079, 0.0741]], "relaxed_in": "r²SCAN", "starting_structure": "a measured one from the Crystallography Open Database"}, "values": {"host_band_gap_eV": 2.24, "stable_charges": [0, -1, -2, -3], "further_charges_may_be_stable": true, "transition_levels": [{"charges": "0/-1", "above_valence_band_eV": 0.0, "below_conduction_band_eV": 2.23, "kind": "shallow acceptor"}, {"charges": "-1/-2", "above_valence_band_eV": 1.13, "below_conduction_band_eV": 1.11}, {"charges": "-2/-3", "above_valence_band_eV": 1.39, "below_conduction_band_eV": 0.85}], "formation_energy_with_fermi_level_at_valence_band_top_eV": {"0": 6.31, "-1": 6.32, "-2": 7.45, "-3": 8.83, "-4": 11.69}, "formation_energy_with_fermi_level_in_mid_gap_eV": 5.2, "growth_for_these_energies": {"chemical_potentials_from_elements_at_0_K_eV": {"Ni": 0.0, "Ta": -1.7}, "in_equilibrium_with": ["elemental Ni", "solid TaN from the Materials Project"]}, "unpaired_electrons": {"-1": 0, "-2": 1, "-3": 2}, "capture_of_a_carrier": {"charge_before": -2, "captures": "hole", "zero_phonon_line_eV": 1.13, "relaxation_energy_eV": 0.49, "mean_phonon_energy_meV": 54, "huang_rhys_factor": 9.0, "classical_barrier_to_nonradiative_capture_eV": 0.21, "emission_peak_if_radiative_eV": 0.64, "emission_width_at_300_K_eV": 0.43}}, "ground_state": {"method": "r²SCAN", "program": "our DFT code", "energy_above_hull_meV_per_atom": 0, "magnetic_order": "none"}, "notes_on_the_results": {"notes": ["Charges from −1 to −4 were calculated, in a supercell of 80 atoms whose images lie 10.3 Å apart. There, at one mean-value k-point, away from Γ, VASP relaxed 49 defect structures with PBEsol, and then, with r²SCAN, the best at each charge that the defect held. A relaxation stops, often at its first step in the second functional, once it is predicted to gain under 4 meV more in the first or 8 meV in the second, and that gain is counted. One that runs out of steps may have up to 50 meV left. The size correction (after Kumagai and Oba) uses a static permittivity of 33 to 56 by axis. Each of two sites of Ta had its own search through the charges. The numbers here are for the site Ta2, on which the defect costs least in r²SCAN, to within 0.05 eV, at a charge of −1.", "Aligned by the mean electrostatic potential, HSE06's valence-band top lies 0.43 eV below r²SCAN's, and its conduction-band bottom 0.22 eV above r²SCAN's, whose gap is 1.58 eV with the supercell's settings. These values leave out spin–orbit coupling, which hardly changes the ground state's gap. Unless it is said below, a deep level stays put while those edges move, so its depth changes by that edge's shift.", "With r²SCAN, VASP also relaxed the states that are stable or nearly so in a larger supercell, of 160 atoms whose images lie 12.9 Å apart, and corrected them likewise. That changed their energies by +0.02 eV at −1, +0.04 eV at −2 and +0.08 eV at −3. The results include those changes, while the structures, the relaxation that follows a capture and any other state's energy are the first cell's. Counting from the valence-band top, the first cell alone gave (0/−1) shallow, under 0.01 eV from the valence-band top by a hydrogen-like model; (−1/−2) at 1.10 eV; (−2/−3) at 1.36 eV.", "The level (0/−1) is shallow: no supercell had that charge, and a hydrogen-like model with a calculated band mass of 0.57 free-electron masses binds it by under 0.01 eV.", "At a charge of −3, with two unpaired electrons and 79% of the atoms' spin on one Ni, it has 6 N at 1.99 to 2.38 Å, where Ta had 6 N at 1.95 to 2.26 Å. At a charge of −2, with one unpaired electron and 74% of the atoms' spin on one Ni, it has 5 N at 1.95 to 2.07 Å, where Ta had 6 N at 1.95 to 2.26 Å (of which 1 N is now 2.52 Å away). At a charge of −1, it has 6 N at 1.96 to 2.19 Å, where Ta had 6 N at 1.95 to 2.26 Å.", "By these energies the crystal can't form from N₂ at 1000 K and 1 bar (−1.03 eV for N), so the growth that needs the least of that gas is taken, whether or not it is the best.", "At a charge of −2 the defect can capture a hole from the valence-band top, which frees 1.13 eV. The atoms then move, by 2.2 amu^½ Å in mass-weighted distance, and give 0.49 eV to phonons, so the emission peaks at 0.64 eV. Of that relaxation, 0.12 eV is the correction for the cell's size, mostly for the ions' polarisation beyond it. The motion and its forces are only those within the cell. By the forces that set off that motion, the phonons' mean energy is 54 meV, and so the Huang–Rhys factor is 9.0. That makes the band 0.38 eV wide at half its height in the cold, and 0.43 eV at 300 K. The two states' parabolas cross 0.21 eV up, which is the classical barrier to capture without light. Any error in HSE06's gap passes into these energies. Stiff modes rule the phonons' mean energy, so the Huang–Rhys factor is a lower bound. This isn't the light of a transition within Ni's own d or f shells, which wasn't calculated. In our tests in GaN, this method's emission peaks were 0.15 to 0.9 eV too low.", "Where Ni has a partly filled d or f shell, its levels are less sure, since r²SCAN misplaces such a shell. No run was made at a charge of 0, so a deeper state there isn't ruled out. No run was made at a positive charge, since the search stops where PBEsol shows no level of the defect's own for more holes, so such a state isn't ruled out.", "The levels on the other site are only for information, and are from r²SCAN's energies in the first supercell, counted from HSE06's valence-band top. On Ta1 it costs 0.13 eV more in mid-gap, and has (0/−1) shallow, under 0.01 eV from the valence-band top by a hydrogen-like model; (−1/−2) at 0.81 eV; (−2/−3) at 1.13 eV.", "The functionals r²SCAN and HSE06 agree that this defect can turn negative (an acceptor level), and that it is stable at a charge of 0, −1, −2 and −3. A level counts here however deep it is, and needn't dope the crystal. Further charges may be stable in each. The defect has no settled list of charges in DD-RSH-CAM. Of the levels that can be compared, (−2/−3) differs most: r²SCAN, HSE06 and DD-RSH-CAM put it 62%, 47% and 38% of the way up their gaps, and differ by 24% of the gap. Levels that aren't settled in DD-RSH-CAM are left out of this comparison, and the functionals may differ more on those. These results aren't independent: each hybrid starts from r²SCAN's structures and spins and tries no other charge, and r²SCAN takes HSE06's band edges.", "Across a series of dopants on Ta's site in this crystal, r²SCAN and HSE06 agree on the trend of the levels that both give as values. Among 7 dopants, 10 pairs of those levels have the same charges and lie at least 5% of the gap apart in some functional, and both put 10 of these pairs in the same order. That leaves out any level that one of them doesn't settle, on which they may agree less. On whether a dopant can turn positive, negative, both or neither anywhere in the gap, they agree for 10 of the 10 whose stable charges both give. DD-RSH-CAM has too few of those levels to be compared."]}, "run_times": {"this_property": ["Our DFT code, r²SCAN single point (16 atoms, 48 k-points): 7 s on 4 vCPUs (AMD EPYC).", "Our DFT code, HSE06 single point with band energies (16 atoms, 81 k-points, bands at 10 k-points): 2.4 min on 16 vCPUs (AMD EPYC).", "Our DFT code, r²SCAN single point with band energies (16 atoms, 96 k-points, bands at 4 k-points): 10 s on 4 vCPUs (AMD EPYC).", "Our DFT code, r²SCAN DFPT Γ-point phonons, permittivity and Born charges with their ground state (16 atoms, 80 k-points, further k-points of its own for the field's response): 58 s on 16 vCPUs (Intel Xeon).", "pydefect, finite-size charge corrections, 77 runs: 1 to 4 s each on 4 vCPUs (AMD EPYC), summing to 3.1 min.", "Its runs, timed or not, include those on the perfect crystal, and any on an element, but not those behind its hull of competing phases."]}}